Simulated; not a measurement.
{"formula": "Y3IrGa3Sn2", "space_group": "P-62m", "property": "orbital make-up of the electronic states", "method": {"name": "r²SCAN, with Löwdin's projections of the states", "program": "our DFT code", "known_error": "In our tests on 61 crystals, our DFT code and VASP agreed within 0.05 eV on a centre and 1 point on a share nine times in ten, but another choice of orbitals often changes a share by 10 to 60% of itself, and typically moves a centre by 0.1 eV, or by 0.3 for an early metal's d and 0.7 for a metal's p."}, "notes": ["Our DFT code projects the states on free atoms' orbitals, made orthogonal by Löwdin's method, and our own script averages over energy, so counts and shares are approximate.", "A shell's centre is the mean energy of the middle 80% of its filled states, over all its element's atoms, and its marks are the means around their 10% and 90% points. Its count includes its share of the bonds, so a formally empty shell has one too.", "Energies are from the Fermi level, and states are counted down to −12 eV, or −17 for Y 4d, Ga 4s, Ga 4p, Sn 5s and Sn 5p. A shell may have gaps between its marks, so its centre is a mean and needn't be a level. Weight in a distant band can pull a mark far out, and the centre too.", "Densities of states are of both spins, and are converged to about 5%, except beside narrow peaks and in dips. Those at the Fermi level are averaged over about 0.1 eV, so beside a steep edge they take in its tail.", "The rest of the states lies in shells that aren't named, such as most elements' outer s, or in no orbital, as between the atoms. Most metals' empty p shells aren't projected on, so their neighbours' counts and shares take in part of that weight.", "The d shell of Y is wide enough to take in part of the neighbours' states, so its weight in the filled states and at the Fermi level can be too high.", "These states are calculated without spin–orbit coupling, which would split Ir 5d and Sn 5p."], "values": {"filled_shells": {"Y 4d": {"electrons_per_atom": 2.1, "centre_eV": -2.75, "lower_mark_eV": -7.2, "upper_mark_eV": -0.6}, "Ir 5d": {"electrons_per_atom": 8.0, "centre_eV": -3.19, "lower_mark_eV": -4.8, "upper_mark_eV": -1.9}, "Ga 4s": {"electrons_per_atom": 1.1, "centre_eV": -7.14, "lower_mark_eV": -10.0, "upper_mark_eV": -2.8}, "Ga 4p": {"electrons_per_atom": 2.2, "centre_eV": -3.81, "lower_mark_eV": -8.3, "upper_mark_eV": -1.2}, "Sn 5s": {"electrons_per_atom": 1.2, "centre_eV": -8.16, "lower_mark_eV": -9.8, "upper_mark_eV": -4.7}, "Sn 5p": {"electrons_per_atom": 2.9, "centre_eV": -2.93, "lower_mark_eV": -6.2, "upper_mark_eV": -1.3}}, "states_at_the_fermi_level_per_eV_per_atom": 0.22, "mean_states_per_eV_per_atom_in_ranges_from_the_fermi_level": {"−1.5 to 0 eV": 0.34, "−0.3 to 0 eV": 0.22, "0 to 0.3 eV": 0.35, "0 to 1.5 eV": 0.54}, "shares_at_the_fermi_level_percent": {"Y 4d": 60, "Ga 4p": 16, "Sn 5p": 9, "Ir 5d": 7, "Ga 4s": 2, "Sn 5s": 1, "the rest": 5}, "states_at_the_fermi_level_per_eV_per_atom_of_its_element": {"Y 4d": 0.4, "Ir 5d": 0.15, "Ga 4s": 0.015, "Ga 4p": 0.11, "Sn 5s": 0.009, "Sn 5p": 0.086}}, "structure": {"cell": {"a": 7.254, "c": 4.303}, "sites": [["Y", "3f", 0.3911, 0, 0], ["Ir", "1a", 0, 0, 0], ["Ga", "3g", 0.7796, 0, 0.5], ["Sn", "2d", "1/3", "2/3", 0.5]], "relaxed_in": "r²SCAN", "starting_structure": "a calculated one from the Alexandria database"}, "ground_state": {"method": "r²SCAN", "program": "our DFT code", "energy_above_hull_meV_per_atom": 27, "magnetic_order": "none"}, "notes_on_the_results": {"notes": ["Within 1.5 eV of the Fermi level the density of states, per eV and atom and averaged over about 0.1 eV, is highest (0.79) at the upper end of that range. Within 1.5 eV of the Fermi level it is lowest (0.16) at −0.45 eV."]}, "run_times": {"this_property": ["Our DFT code, r²SCAN single point with density of states (9 atoms, 288 k-points, 1,815-point k-mesh for the density of states): 22 s on 16 vCPUs (AMD EPYC)."]}}